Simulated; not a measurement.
{"formula": "InBF4", "space_group": "Pnma", "property": "phonon spectrum", "method": {"name": "harmonic phonons by finite displacements in r²SCAN", "program": "The DFT code for the forces and phonopy 4.13 for the interpolation, with our own scripts for the force constants and sums", "known_error": "In our tests of r²SCAN on insulators without moments, the highest optical frequency at Γ, without any longitudinal shift, was typically 1.3% from the measured one (91 crystals) and the entropy at 298 K 1.2% (62), with nine in ten within about 6 and 4%, but one soft polar mode was 30% too low."}, "notes": ["The force constants are from frozen waves at 8 distinct wavevectors, on a superlattice that is at least 11 Å across.", "The LO–TO splitting is from Born charges and ε∞ found by perturbation theory with r²SCAN.", "The optical frequencies at Γ are without the shift of the longitudinal modes.", "The sums over the modes are given whether or not the crystal survives to each temperature, and leave out anharmonicity and thermal expansion.", "An instability between the calculated wavevectors could be missed, as could a weak one to a uniform strain.", "The Debye temperature is that of a Debye spectrum with the same mean frequency, and can lie far from the usual one, which rests on the sound waves.", "The dispersion's lines are in the reciprocal axes of the conventional cell, and run from Γ up to the wave that doubles the primitive cell. A point with * is interpolated, which is least sure for the lowest branches, and can make a real mode imaginary. At ζ = 0 the longitudinal modes have their shift for that direction.", "Wavevectors q are in the reciprocal axes of the conventional cell.", "The remaining notes are on the crystal's structure and ground state.", "The gap of a halide in r²SCAN is typically 25 to 35% too narrow, by our tests."], "structure": {"cell": {"a": 9.054, "b": 5.606, "c": 7.282}, "sites": [["In", "4c", 0.184, 0.25, 0.1697], ["B", "4c", 0.0694, 0.25, 0.6844], ["F", "4c", 0.1858, 0.25, 0.557], ["F", "4c", 0.4333, 0.25, 0.9038], ["F", "8d", 0.0821, 0.0458, 0.7967]], "relaxed_in": "r²SCAN", "starting_structure": "a measured one from the Crystallography Open Database"}, "values": {"has_imaginary_modes": false, "highest_frequency_cm-1": 1143, "optical_frequencies_at_gamma_cm-1": [26, 31, 33, 33, 34, 37, 39, 43, 45, 46, 47, 51, 55, 56, 59, 61, 62, 62, 65, 68, 69, 73, 74, 76, 77, 77, 78, 82, 83, 84, 86, 101, 114, 342, 342, 343, 343, 346, 347, 350, 356, 505, 507, 507, 510, 510, 510, 512, 513, 513, 515, 519, 522, 760, 760, 761, 762, 993, 996, 1000, 1010, 1017, 1019, 1021, 1039, 1071, 1075, 1093, 1136], "highest_longitudinal_frequency_at_gamma_cm-1": 1143, "frequencies_at_zone_boundary_cm-1": {"q = (0, 0, 1/2)": [19, 19, 23, 23, 35, 35, 36, 36, 44, 44, 46, 46, 51, 51, 58, 58, 60, 60, 64, 64, 71, 71, 73, 73, 78, 78, 81, 81, 84, 84, 86, 86, 90, 90, 113, 113, 340, 340, 342, 342, 348, 348, 349, 349, 507, 507, 507, 507, 511, 511, 512, 512, 516, 516, 521, 521, 760, 760, 762, 762, 997, 997, 1003, 1003, 1025, 1025, 1070, 1070, 1076, 1076, 1108, 1108], "q = (1/2, 0, 0)": [20, 20, 23, 23, 36, 36, 37, 37, 41, 41, 45, 45, 48, 48, 54, 54, 60, 60, 62, 62, 65, 65, 72, 72, 73, 73, 74, 74, 79, 79, 81, 81, 85, 85, 132, 132, 343, 343, 344, 344, 346, 346, 350, 350, 507, 507, 507, 507, 510, 510, 513, 513, 518, 518, 519, 519, 760, 760, 762, 762, 994, 994, 1006, 1006, 1019, 1019, 1030, 1030, 1084, 1084, 1140, 1140], "q = (0, 1/2, 1/2)": [23, 23, 26, 26, 34, 34, 39, 39, 39, 39, 45, 45, 47, 47, 55, 55, 61, 61, 63, 63, 66, 66, 71, 71, 74, 74, 77, 77, 81, 81, 86, 86, 97, 97, 106, 106, 340, 340, 341, 341, 344, 344, 358, 358, 507, 507, 508, 508, 512, 512, 513, 513, 515, 515, 518, 518, 761, 761, 761, 761, 1001, 1001, 1008, 1008, 1026, 1026, 1066, 1066, 1073, 1073, 1110, 1110], "q = (0, 1/2, 0)": [24, 24, 26, 26, 34, 34, 35, 35, 41, 41, 42, 42, 49, 49, 54, 54, 54, 54, 59, 59, 62, 62, 66, 66, 73, 73, 77, 77, 82, 82, 85, 85, 86, 86, 102, 102, 343, 343, 343, 343, 347, 347, 360, 360, 507, 507, 509, 509, 512, 512, 513, 513, 515, 515, 515, 515, 761, 761, 761, 761, 1001, 1001, 1014, 1014, 1025, 1025, 1051, 1051, 1077, 1077, 1099, 1099], "q = (1/2, 1/2, 1/2)": [28, 28, 28, 28, 39, 39, 39, 39, 42, 42, 42, 42, 57, 57, 57, 57, 59, 59, 59, 59, 68, 68, 68, 68, 76, 76, 76, 76, 84, 84, 84, 84, 97, 97, 97, 97, 341, 341, 341, 341, 351, 351, 351, 351, 507, 507, 507, 507, 513, 513, 513, 513, 516, 516, 516, 516, 761, 761, 761, 761, 1004, 1004, 1004, 1004, 1045, 1045, 1045, 1045, 1089, 1089, 1089, 1089], "q = (1/2, 0, 1/2)": [28, 28, 31, 31, 35, 35, 35, 35, 39, 39, 46, 46, 52, 52, 60, 60, 60, 60, 63, 63, 68, 68, 71, 71, 79, 79, 79, 79, 82, 82, 86, 86, 96, 96, 114, 114, 342, 342, 343, 343, 344, 344, 346, 346, 507, 507, 508, 508, 510, 510, 512, 512, 517, 517, 522, 522, 760, 760, 762, 762, 1000, 1000, 1000, 1000, 1030, 1030, 1042, 1042, 1088, 1088, 1116, 1116], "q = (1/2, 1/2, 0)": [29, 29, 29, 29, 32, 32, 32, 32, 44, 44, 44, 44, 54, 54, 54, 54, 58, 58, 58, 58, 63, 63, 63, 63, 72, 72, 72, 72, 86, 86, 86, 86, 89, 89, 89, 89, 343, 343, 343, 343, 354, 354, 354, 354, 508, 508, 508, 508, 512, 512, 512, 512, 516, 516, 516, 516, 761, 761, 761, 761, 1015, 1015, 1015, 1015, 1026, 1026, 1026, 1026, 1090, 1090, 1090, 1090]}, "dispersion_cm-1": {"(ζ, 0, 0)": {"ζ = 0": [0, 0, 0, 26, 31, 33, 33, 35, 37, 39, 43, 45, 46, 47, 52, 56, 59, 61, 62, 62, 65, 68, 69, 73, 74, 75, 76, 77, 78, 82, 83, 84, 86, 101, 114, 140, 342, 342, 343, 343, 345, 347, 350, 356, 505, 507, 507, 509, 510, 510, 512, 513, 513, 518, 519, 522, 760, 760, 761, 762, 993, 996, 1000, 1010, 1017, 1019, 1023, 1039, 1075, 1093, 1136, 1143], "ζ = 1/4*": [11, 13, 23, 26, 29, 34, 34, 38, 39, 40, 42, 45, 45, 48, 55, 55, 61, 61, 62, 62, 64, 66, 69, 70, 73, 75, 76, 77, 79, 79, 83, 84, 86, 91, 122, 138, 342, 343, 343, 343, 346, 347, 349, 355, 506, 507, 507, 509, 510, 510, 512, 513, 515, 518, 519, 521, 760, 760, 762, 762, 994, 996, 1002, 1009, 1017, 1020, 1024, 1036, 1078, 1090, 1137, 1142], "ζ = 1/2": [20, 20, 23, 23, 36, 36, 37, 37, 41, 41, 45, 45, 48, 48, 54, 54, 60, 60, 62, 62, 65, 65, 72, 72, 73, 73, 74, 74, 79, 79, 81, 81, 85, 85, 132, 132, 343, 343, 344, 344, 346, 346, 350, 350, 507, 507, 507, 507, 510, 510, 513, 513, 518, 518, 519, 519, 760, 760, 762, 762, 994, 994, 1006, 1006, 1019, 1019, 1030, 1030, 1084, 1084, 1140, 1140]}, "(0, ζ, 0)": {"ζ = 0": [0, 0, 0, 26, 31, 33, 33, 34, 37, 39, 43, 45, 47, 51, 55, 56, 59, 59, 61, 62, 62, 65, 68, 69, 74, 76, 77, 77, 78, 82, 83, 84, 86, 101, 114, 130, 342, 342, 343, 343, 345, 347, 350, 356, 505, 507, 509, 510, 510, 510, 512, 513, 513, 515, 519, 522, 760, 760, 761, 762, 996, 1000, 1010, 1017, 1019, 1021, 1039, 1071, 1075, 1083, 1093, 1136], "ζ = 1/4*": [15, 20, 25, 29, 31, 34, 37, 37, 38, 41, 43, 44, 48, 51, 52, 55, 56, 58, 59, 59, 66, 66, 67, 67, 72, 73, 76, 77, 79, 81, 84, 85, 87, 91, 100, 122, 342, 343, 344, 345, 347, 351, 352, 352, 506, 507, 509, 510, 510, 512, 512, 513, 514, 515, 517, 519, 760, 760, 761, 762, 998, 1007, 1008, 1018, 1019, 1030, 1033, 1066, 1071, 1084, 1092, 1121], "ζ = 1/2": [24, 24, 26, 26, 34, 34, 35, 35, 41, 41, 42, 42, 49, 49, 54, 54, 54, 54, 59, 59, 62, 62, 66, 66, 73, 73, 77, 77, 82, 82, 85, 85, 86, 86, 102, 102, 343, 343, 343, 343, 347, 347, 360, 360, 507, 507, 509, 509, 512, 512, 513, 513, 515, 515, 515, 515, 761, 761, 761, 761, 1001, 1001, 1014, 1014, 1025, 1025, 1051, 1051, 1077, 1077, 1099, 1099]}, "(0, 0, ζ)": {"ζ = 0": [0, 0, 0, 26, 31, 33, 33, 34, 37, 39, 45, 46, 47, 51, 53, 55, 56, 59, 61, 62, 63, 68, 69, 73, 74, 76, 77, 77, 78, 82, 83, 84, 86, 101, 109, 136, 342, 342, 343, 343, 345, 347, 350, 356, 507, 507, 507, 509, 510, 510, 512, 513, 513, 515, 519, 522, 760, 760, 761, 762, 993, 996, 1000, 1010, 1019, 1021, 1039, 1071, 1075, 1093, 1095, 1138], "ζ = 1/4*": [10, 12, 25, 28, 31, 31, 32, 35, 38, 45, 45, 46, 49, 53, 53, 59, 59, 60, 62, 63, 68, 70, 72, 73, 74, 77, 78, 78, 80, 83, 84, 85, 87, 101, 104, 129, 341, 342, 342, 343, 344, 348, 350, 353, 507, 507, 507, 508, 510, 511, 512, 513, 515, 515, 520, 522, 760, 760, 762, 762, 994, 998, 999, 1008, 1022, 1023, 1051, 1072, 1074, 1090, 1095, 1128], "ζ = 1/2": [19, 19, 23, 23, 35, 35, 36, 36, 44, 44, 46, 46, 51, 51, 58, 58, 60, 60, 64, 64, 71, 71, 73, 73, 78, 78, 81, 81, 84, 84, 86, 86, 90, 90, 113, 113, 340, 340, 342, 342, 348, 348, 349, 349, 507, 507, 507, 507, 511, 511, 512, 512, 516, 516, 521, 521, 760, 760, 762, 762, 997, 997, 1003, 1003, 1025, 1025, 1070, 1070, 1076, 1076, 1108, 1108]}}, "density_of_states": {"bin_width_cm-1": 100, "percent_of_modes": [48, 2, 0, 11, 0, 17, 0, 6, 0, 1, 14, 2]}, "mean_frequency_cm-1": 371, "mean_frequency_by_element_cm-1": {"In": 50, "B": 889, "F": 321}, "debye_temperature_of_the_mean_frequency_K": 711, "widest_gap_cm-1": 237, "branch_groups": [{"branches": 36, "range_cm-1": [0, 140], "kinetic_energy_percent": {"F": 63, "In": 33}}, {"branches": 8, "range_cm-1": [339, 360], "kinetic_energy_percent": {"F": 100}}, {"branches": 12, "range_cm-1": [505, 523], "kinetic_energy_percent": {"F": 93}}, {"branches": 4, "range_cm-1": [760, 762], "kinetic_energy_percent": {"F": 100}}, {"branches": 12, "range_cm-1": [993, 1143], "kinetic_energy_percent": {"B": 81, "F": 19}}], "zero_point_energy_meV_per_atom": 68.9, "vibrational_free_energy_meV_per_atom": {"50 K": 67, "100 K": 61, "200 K": 39, "298 K": 9, "600 K": -116, "1000 K": -336}, "vibrational_entropy_J_per_K_mol_atoms": {"50 K": 8.3, "100 K": 15.9, "200 K": 25.5, "298 K": 32.3, "600 K": 46.6, "1000 K": 58.5}, "isochoric_heat_capacity_J_per_K_mol_atoms": {"50 K": 9.6, "100 K": 12.3, "200 K": 15.7, "298 K": 18.3, "600 K": 22.3, "1000 K": 23.9}, "isochoric_specific_heat_at_298_K_J_per_g_K": 0.546, "mean_on_site_force_constant_N_per_m": {"In": 23, "B": 575, "F": 206}, "rms_displacement_along_one_axis_at_298_K_Å": {"In": 0.223, "B": 0.204, "F": 0.271}, "rms_displacement_along_one_axis_at_0_K_Å": {"In": 0.06, "B": 0.071, "F": 0.092}, "rms_displacement_by_axis_at_298_K_Å": {"In": {"a": 0.205, "b": 0.235, "c": 0.228}, "B": {"a": 0.208, "b": 0.202, "c": 0.203}, "F": {"a": 0.279, "b": 0.262, "c": 0.273}}}, "ground_state": {"method": "r²SCAN", "program": "dft", "energy_above_hull_meV_per_atom": 0, "magnetic_order": "none"}, "notes_on_the_results": {"notes": ["The zone's boundary is listed only where a wave doubles the cell. The softest mode there has 49% of its kinetic energy on In and 46% on F, and moves the atoms mostly along b. F moves furthest."]}, "run_times": {"this_property": ["r²SCAN single point, 23 runs (24 atoms, 32 k-points): 19 to 27 s each on 4 vCPUs (AMD EPYC), summing to 9.6 min.", "r²SCAN single point, 71 runs (48 atoms, 16 k-points): 13 to 39 s each on 16 vCPUs, summing to 21 min.", "r²SCAN DFPT permittivity and Born charges with their ground state (24 atoms, 24 k-points, further k-points of its own for the field's response): 18 s on 16 vCPUs (AMD EPYC).", "phonopy, phonon spectrum and thermal properties from given force constants (24 atoms): 4 s on 4 vCPUs (AMD EPYC).", "phonopy, phonon density of states from given force constants (24 atoms): 2 s on 4 vCPUs (AMD EPYC).", "phonopy, phonon dispersion from given force constants (24 atoms): 2 s on 4 vCPUs (AMD EPYC).", "Together these used 6.3 vCPU-hours."]}}